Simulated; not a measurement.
{"formula": "IrSbTe", "space_group": "P2_13", "property": "Mössbauer parameters", "of": {"nucleus": "121Sb"}, "method": {"name": "r²SCAN", "program": "dft", "known_error": "In our tests its isomer shifts missed 16 measured ones by 0.5 mm/s on average, and its quadrupole couplings missed 83 measured ones of various elements, three of them Sb's, by 10% in the median."}, "notes": ["The parameters are for atoms at rest. The coupling is eQVzz, for a tabulated quadrupole moment Q of −543 mb (Stone, IAEA, INDC(NDS)-0833, 2021).", "The isomer shift is against InSb, from the density at the nucleus by a straight line that is fitted to measured shifts. In our tests that line put InSb itself at +0.47 mm/s, and not at zero. How well it ranks similar crystals hasn't been tested.", "Spin–orbit coupling is left out, which can move the gradients at and beside Ir, Sb and Te. In our tests it moved some heavy elements' by next to nothing, and Bi's in Bi₂Se₃ by over half."], "caution": "The crystal's structure or ground state is in some doubt; see the notes after the results.", "values": {"sites": {"Sb": {"isomer_shift_mm_per_s": 0.22, "quadrupole_coupling_mm_per_s": -13.61, "Vzz_1e21_V_per_m2": 31.0, "asymmetry": 0, "Vzz_axis": "along ⟨111⟩ (towards a neighbouring Te)"}}}, "structure": {"cell": {"a": 6.448}, "sites": [["Ir", "4a", 0.0021, 0.0021, 0.0021], ["Sb", "4a", 0.6268, 0.6268, 0.6268], ["Te", "4a", 0.375, 0.375, 0.375]], "relaxed_in": "r²SCAN", "starting_structure": "a calculated one from the Materials Project"}, "ground_state": {"method": "r²SCAN", "program": "dft", "energy_above_hull_meV_per_atom": 0, "magnetic_order": "none"}, "notes_on_the_results": {"notes": ["By Löwdin's projections, Sb's valence shell holds 1.69 s and 3.23 p electrons, of which the p orbital along the axis of Vzz holds 0.88 electrons, and the two across it 1.18 each on average. These counts move charge from anions to cations, so they compare only between sites with like neighbours, and to about 0.03 electron. They can explain a change of tens of percent in a gradient, but no smaller one. In a few test crystals an s electron was worth about −19 mm/s of shift, and a p electron +1.", "The remaining notes are on the crystal's structure and ground state.", "Without spin–orbit coupling, a narrow gap in r²SCAN of a compound of Sb, Te, Hg or Tl can be too wide as well as too narrow."]}, "run_times": {"this_property": ["r²SCAN single point with electric field gradients (12 atoms, 128 k-points): 8 s on 4 vCPUs (AMD EPYC).", "r²SCAN single point (12 atoms, 128 k-points): 12 s on 4 vCPUs (AMD EPYC).", "Together these used 80 vCPU-seconds."]}}